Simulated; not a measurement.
{"material": "amorphous SiO₂/largely crystalline HfO₂ with an oxide layer of 75% Cs and 25% Mg", "family": "dipole layers between amorphous silica and largely crystalline hafnia", "design": {"dopant": "Cs", "codopant": "Mg", "share": 25}, "added_cations_1e14_per_cm2": {"Cs": 5.44, "Mg": 1.81}, "method": "Learned potentials made this structure. NEP89 quenched the two films, and PET-MAD relaxed them, and then, with every mass set to 25 u, melted the middle of the stack at 5000 K, held it at 3200 K for 4.5 ps, cooled it to 1400 K in 9 ps and then to 100 K, and relaxed it. r²SCAN at 500 eV (PAW, Γ point, dipole correction) then relaxed it for up to 12 steps, towards 0.12 eV/Å. Atoms tagged 0 stayed where the potentials put them, and those tagged 2 moved as one body. The undoped stacks' and crystalline oxides' values were calculated beforehand in the DFT code, with the same PAW files. A threshold shift is the vacuum step of a blank, which is the same stack with a layer of HfO₂, less this stack's.", "check_against_measurements": "This method missed its check: for six elements, differences between mean shifts were 0.32 V off, where 0.25 was allowed and predicting no change gives 0.44. That supports a large change's direction, and not its size. The other quantities are unchecked. No measured shift was compared for Cs.", "limits": "There is no silicon channel, gate metal or fixed charge, and the layer was put at the interface by hand. The potentials have no explicit long-range electrostatics. PET-MAD's energies favour large dipoles more than r²SCAN's do, so it probably exaggerates differences between layers. The slab's free faces can set its gap. The melt's height is fixed by an assumed volume for each oxide, which the added thickness mostly repeats.", "note": "This is one small glass. Its step scatters from glass to glass by 0.6 to 1.2 V, depending on the layer, so only the mean of many is a prediction. A state's shares are as the DFT code divides it among the atoms, and another division would give other shares.", "zero_of_the_shifts": "The blank only adds HfO₂ to HfO₂, which should shift nothing, yet its vacuum step lies 0.26 ± 0.05 V from that of the stack with no layer, for an unknown cause. So the zero of these shifts is unsure by about that much, and those from the blank were mostly more negative than the measured ones.", "threshold_shift_of_all_cells_V": {"mean": -1.752, "standard_error": 0.116, "cells": 122, "mean_from_the_stack_with_no_layer": -1.481}, "r2SCAN": {"vacuum_step_hafnia_less_silica_eV": -0.66, "slab_gap_eV": 3.767, "highest_filled_state_shares": {"Si": 0.02, "O": 0.95, "Hf": 0.01, "Mg": 0.0, "Cs": 0.02}, "lowest_empty_state_shares": {"Si": 0.02, "O": 0.49, "Hf": 0.33, "Mg": 0.01, "Cs": 0.16}, "threshold_shift_V": -0.884, "largest_force_left_eV_per_angstrom": 0.1, "dopants": {"Cs": {"effective_coordination_number": 5.24, "oxygen_bond_angstrom": 3.057, "share_of_its_oxygens_on_Si": 0.62, "share_of_its_oxygens_on_Hf": 0.46}, "Mg": {"effective_coordination_number": 4.55, "oxygen_bond_angstrom": 2.078, "share_of_its_oxygens_on_Si": 0.11, "share_of_its_oxygens_on_Hf": 0.89}}, "Si_O_Si_bridges": 45, "oxygens_on_one_Si": 6, "O_O_bonds": 0}, "structure_from_the_learned_potentials": {"cell_angstrom": [10.5, 10.5, 30.0], "elements": "Si O Si Si Si O O O O Si O O Si O O O O O Si O O Si O O Si Si O Si O Si O O O O Si O O Si O Si O O O Si Si O Si Si Si O Si O O O Si O O O O O O O O Si O O O O O Si O O Hf O Hf O O O O O O Hf O O O Hf Hf O Hf O O Hf Hf Hf O O Hf O Hf O O Hf Hf Hf O Hf O O O Hf O O Hf Hf Hf O O O O O O Hf O O Hf O O O O O O O O O O Hf O O Hf Hf O O O O Mg O Cs Cs Cs O O Cs O Cs O Cs Mg", "tags": "0000100111000100000111001101100111011011100001101100001110011011110010002212121222122121222221112111211221222211221221211221112222211111121111111111111111111", "positions_angstrom": [[8.664, 9.329, 6.336], [10.185, 8.838, 6.275], [7.684, 6.596, 6.189], [7.259, 2.282, 8.615], [9.011, 8.571, 11.273], [2.057, 10.131, 6.257], [5.978, 1.662, 7.821], [2.417, 5.755, 11.336], [4.048, 7.626, 11.925], [2.713, 2.322, 9.247], [9.453, 3.037, 5.342], [3.985, 9.291, 7.732], [4.941, 5.082, 6.362], [0.014, 0.112, 9.578], [10.035, 4.465, 7.592], [1.264, 8.725, 8.321], [8.048, 9.364, 7.856], [1.68, 3.224, 8.388], [7.469, 8.053, 8.656], [0.79, 0.061, 18.868], [3.555, 7.273, 9.434], [3.744, 9.279, 11.575], [6.226, 5.941, 5.846], [8.746, 0.332, 5.726], [5.15, 4.356, 9.304], [3.75, 6.474, 10.831], [8.416, 2.32, 7.5], [9.321, 0.824, 10.441], [4.077, 3.175, 9.488], [5.539, 1.998, 6.276], [4.389, 0.881, 6.005], [8.423, 5.94, 14.307], [10.458, 8.244, 10.622], [7.934, 1.391, 9.788], [3.386, 0.126, 7.047], [2.238, 9.416, 10.809], [0.37, 4.954, 10.013], [2.026, 5.938, 6.21], [8.811, 10.174, 11.485], [8.357, 4.862, 15.667], [6.66, 3.669, 9.291], [6.88, 1.986, 5.353], [7.811, 8.13, 5.588], [4.512, 8.522, 9.034], [0.859, 4.606, 8.505], [0.989, 1.261, 13.153], [0.995, 2.148, 11.882], [1.22, 8.806, 6.699], [0.95, 5.135, 11.525], [4.959, 5.367, 10.593], [9.922, 4.499, 5.962], [8.8, 5.603, 5.567], [1.813, 5.718, 7.811], [5.887, 7.891, 8.515], [9.636, 6.791, 13.635], [1.125, 3.735, 12.293], [9.739, 5.19, 16.47], [4.932, 5.23, 7.966], [3.539, 5.602, 5.744], [9.986, 2.105, 11.15], [2.102, 1.915, 10.679], [0.9, 5.006, 5.446], [4.75, 9.512, 10.283], [0.956, 9.266, 9.819], [7.899, 8.026, 10.216], [8.833, 7.94, 12.75], [4.967, 3.49, 6.052], [1.839, 7.519, 5.957], [10.419, 5.96, 12.454], [8.409, 1.913, 5.929], [7.998, 6.759, 7.804], [3.024, 1.074, 8.29], [6.244, 5.251, 23.132], [7.355, 3.502, 22.841], [4.725, 0.102, 20.656], [10.077, 10.499, 22.644], [0.752, 8.822, 20.92], [7.686, 1.752, 24.655], [8.926, 1.948, 20.212], [4.877, 1.749, 24.607], [10.076, 3.494, 22.64], [3.579, 10.499, 24.23], [1.175, 3.425, 19.001], [2.107, 10.498, 22.838], [7.357, 0.004, 22.842], [1.82, 8.704, 19.07], [0.992, 1.748, 23.121], [8.835, 5.328, 19.948], [0.994, 8.749, 23.123], [2.435, 8.75, 24.653], [2.434, 1.751, 24.647], [8.831, 3.499, 24.228], [0.994, 5.248, 23.122], [7.273, 1.645, 19.111], [8.937, 7.865, 17.293], [6.19, 1.617, 17.268], [6.244, 8.753, 23.13], [8.703, 8.628, 20.16], [9.774, 6.922, 20.562], [5.943, 5.304, 21.078], [4.828, 0.002, 22.647], [4.993, 6.961, 20.395], [1.94, 5.344, 19.168], [8.831, 0.001, 24.23], [7.688, 5.25, 24.658], [2.049, 1.659, 19.161], [10.129, 1.75, 24.6], [4.878, 5.25, 24.606], [2.106, 6.999, 22.84], [6.241, 1.752, 23.131], [3.48, 9.956, 19.214], [8.517, 0.105, 18.524], [3.58, 6.998, 24.232], [3.577, 3.499, 24.23], [9.899, 0.083, 20.337], [10.074, 6.998, 22.64], [4.878, 8.748, 24.603], [3.835, 4.721, 19.518], [2.434, 5.249, 24.652], [6.514, 3.556, 19.107], [6.138, 1.687, 20.971], [8.834, 6.999, 24.231], [7.688, 8.755, 24.657], [0.894, 1.523, 20.971], [5.071, 3.551, 20.504], [3.161, 1.388, 17.411], [4.826, 6.999, 22.647], [10.129, 5.247, 24.597], [4.826, 3.499, 22.648], [2.106, 3.501, 22.835], [10.13, 8.744, 24.599], [0.82, 5.329, 20.985], [5.579, 8.756, 21.061], [6.051, 9.269, 16.84], [6.04, 10.452, 19.174], [7.566, 8.753, 18.31], [1.595, 8.451, 17.16], [7.356, 7.002, 22.847], [4.883, 0.229, 17.512], [0.241, 6.932, 16.796], [3.706, 1.919, 20.299], [3.118, 7.205, 19.698], [6.376, 7.111, 18.964], [7.138, 5.28, 16.633], [7.381, 5.345, 18.597], [4.062, 10.04, 12.885], [8.129, 0.627, 15.0], [0.919, 3.054, 15.567], [5.89, 7.733, 14.359], [0.132, 7.358, 14.75], [0.507, 6.988, 18.976], [1.984, 9.786, 14.692], [8.321, 3.413, 15.004], [7.779, 3.955, 12.139], [1.824, 5.624, 17.234], [4.603, 4.047, 16.539], [10.056, 3.608, 20.566]]}, "structure_after_r2SCAN": {"cell_angstrom": [10.5, 10.5, 30.0], "elements": "Si O Si Si Si O O O O Si O O Si O O O O O Si O O Si O O Si Si O Si O Si O O O O Si O O Si O Si O O O Si Si O Si Si Si O Si O O O Si O O O O O O O O Si O O O O O Si O O Hf O Hf O O O O O O Hf O O O Hf Hf O Hf O O Hf Hf Hf O O Hf O Hf O O Hf Hf Hf O Hf O O O Hf O O Hf Hf Hf O O O O O O Hf O O Hf O O O O O O O O O O Hf O O Hf Hf O O O O Mg O Cs Cs Cs O O Cs O Cs O Cs Mg", "tags": "0000100111000100000111001101100111011011100001101100001110011011110010002212121222122121222221112111211221222211221221211221112222211111121111111111111111111", "positions_angstrom": [[8.664, 9.329, 6.336], [10.185, 8.838, 6.275], [7.684, 6.596, 6.189], [7.259, 2.282, 8.615], [9.005, 8.584, 11.253], [2.057, 10.131, 6.257], [5.978, 1.662, 7.821], [2.451, 5.737, 11.356], [4.041, 7.67, 11.913], [2.718, 2.327, 9.243], [9.453, 3.037, 5.342], [3.985, 9.291, 7.732], [4.941, 5.082, 6.362], [0.015, 0.115, 9.549], [10.035, 4.465, 7.592], [1.264, 8.725, 8.321], [8.048, 9.364, 7.856], [1.68, 3.224, 8.388], [7.469, 8.053, 8.656], [0.774, 0.034, 18.658], [3.549, 7.278, 9.433], [3.751, 9.322, 11.551], [6.226, 5.941, 5.846], [8.746, 0.332, 5.726], [5.156, 4.368, 9.311], [3.758, 6.497, 10.836], [8.416, 2.32, 7.5], [9.325, 0.831, 10.41], [4.072, 3.192, 9.491], [5.539, 1.998, 6.276], [4.389, 0.881, 6.005], [8.431, 5.831, 14.171], [10.455, 8.259, 10.611], [7.919, 1.372, 9.773], [3.386, 0.126, 7.047], [2.24, 9.427, 10.788], [0.396, 4.96, 10.003], [2.026, 5.938, 6.21], [8.824, 10.19, 11.464], [8.364, 4.794, 15.559], [6.661, 3.672, 9.279], [6.88, 1.986, 5.353], [7.811, 8.13, 5.588], [4.512, 8.522, 9.034], [0.859, 4.606, 8.505], [0.895, 1.224, 13.08], [0.97, 2.145, 11.836], [1.22, 8.806, 6.699], [0.974, 5.121, 11.509], [4.972, 5.392, 10.59], [9.922, 4.499, 5.962], [8.8, 5.603, 5.567], [1.813, 5.718, 7.811], [5.887, 7.891, 8.515], [9.611, 6.748, 13.548], [1.152, 3.719, 12.268], [9.726, 5.167, 16.37], [4.932, 5.23, 7.966], [3.539, 5.602, 5.744], [9.986, 2.148, 11.057], [2.11, 1.903, 10.667], [0.9, 5.006, 5.446], [4.754, 9.529, 10.26], [0.955, 9.276, 9.813], [7.889, 8.034, 10.209], [8.802, 7.921, 12.708], [4.967, 3.49, 6.052], [1.839, 7.519, 5.957], [10.414, 5.945, 12.377], [8.409, 1.913, 5.929], [7.998, 6.759, 7.804], [3.024, 1.074, 8.29], [6.21, 5.226, 22.923], [7.322, 3.476, 22.633], [4.727, 0.079, 20.445], [10.044, 10.474, 22.435], [0.734, 8.799, 20.715], [7.653, 1.727, 24.447], [8.924, 1.934, 19.993], [4.844, 1.724, 24.399], [10.042, 3.469, 22.431], [3.546, 10.474, 24.022], [1.192, 3.39, 18.789], [2.074, 10.473, 22.63], [7.324, -0.021, 22.633], [1.819, 8.684, 18.886], [0.959, 1.724, 22.912], [8.822, 5.32, 19.74], [0.96, 8.724, 22.915], [2.402, 8.725, 24.445], [2.401, 1.726, 24.438], [8.798, 3.474, 24.02], [0.96, 5.222, 22.913], [7.264, 1.624, 18.897], [8.922, 7.856, 17.121], [6.198, 1.571, 17.048], [6.211, 8.728, 22.921], [8.685, 8.6, 19.968], [9.763, 6.899, 20.367], [5.932, 5.278, 20.87], [4.794, -0.023, 22.439], [4.981, 6.934, 20.199], [1.948, 5.317, 18.97], [8.798, -0.024, 24.022], [7.655, 5.225, 24.449], [2.052, 1.623, 18.962], [10.096, 1.725, 24.391], [4.845, 5.225, 24.398], [2.073, 6.974, 22.631], [6.208, 1.727, 22.922], [3.466, 9.939, 19.022], [8.509, 0.075, 18.327], [3.547, 6.973, 24.023], [3.544, 3.474, 24.022], [9.888, 0.063, 20.128], [10.041, 6.973, 22.431], [4.844, 8.724, 24.395], [3.841, 4.701, 19.303], [2.401, 5.224, 24.444], [6.498, 3.531, 18.895], [6.135, 1.662, 20.756], [8.8, 6.974, 24.023], [7.654, 8.73, 24.448], [0.884, 1.488, 20.759], [5.066, 3.528, 20.292], [3.155, 1.349, 17.207], [4.793, 6.974, 22.438], [10.096, 5.222, 24.388], [4.793, 3.474, 22.44], [2.073, 3.476, 22.626], [10.096, 8.719, 24.391], [0.807, 5.302, 20.775], [5.581, 8.73, 20.843], [6.048, 9.223, 16.645], [6.033, 10.435, 18.959], [7.547, 8.72, 18.141], [1.6, 8.422, 16.98], [7.322, 6.978, 22.638], [4.887, 0.197, 17.292], [0.24, 6.904, 16.656], [3.705, 1.897, 20.096], [3.111, 7.182, 19.498], [6.364, 7.083, 18.771], [7.106, 5.255, 16.45], [7.347, 5.315, 18.416], [4.069, 10.148, 12.816], [8.427, 0.467, 15.037], [0.953, 3.069, 15.491], [5.905, 7.559, 14.361], [0.114, 7.343, 14.633], [0.51, 6.962, 18.788], [1.989, 9.776, 14.587], [8.364, 3.313, 14.971], [7.599, 3.705, 12.254], [1.835, 5.6, 17.037], [4.608, 3.991, 16.275], [10.047, 3.588, 20.355]]}, "run_times": ["melt and quench of 2 cells with the learned potential PET-MAD, 64 runs (157 atoms): 2,923 to 5,324 s each on 4 vCPUs (AMD EPYC, Intel Xeon).", "r²SCAN relaxation, 126 runs (157 atoms): 111 to 1,093 s each on 16 vCPUs (AMD EPYC, Intel Xeon).", "HSE06 single point, 4 runs (157 atoms): 379 to 848 s each on 16 vCPUs (AMD EPYC, Intel Xeon)."]}